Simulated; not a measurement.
{"subject": "A step of wet etching: the Hf–O bond of Hf(OH)₃–OHf(OH)₃, attacked in water by HCl, with 3 further water molecules", "context": "The cluster is a free molecule that stands for one site of HfO₂, with no lattice to hold it. A metal starts with at most four neighbours here, fewer than it has in many solids, and so may react far more easily than its film. Its levels include its uptake of water, which is taken to be fast, so they aren't like for like with a nonmetal's. It can take up only the case's own few waters, which it shares with any second metal, so it may still have too few. The etchant is met in hydrochloric acid and the SC-2 clean. Clusters and etchants are crossed systematically, so this needn't be a workable etch, and one step's rate isn't a film's etch rate.", "cluster_smiles": "[OH][Hf]([OH])([OH])[O:2][Hf:1]([OH])([OH])[OH]", "etchant_smiles": "[ClH:3]", "numbered_atoms": "1 is the centre, 2 leaves it, and 3 or an atom like it attacks. Protons on N, O, S and halogens are free to move, so the names are of the starting forms.", "total_charge": 0, "method": {"search": "A learned potential (OrbMol-v2), with a correction for the solvent that we fitted to DFT, searched at random for the complexes, intermediates and saddles, with protons passing directly or by way of the other molecules. It kept only paths on which the named etchant breaks the named bond, though a water may bind the centre too, and which leave the cluster's other bonds whole. So an attack by another of the molecules, on another bond or on a capping group may be faster. It also left out structures with a further bridge to a metal, which can be much lower. Most of that search ran on a quicker network that we taught to copy the potential, which then refined the lowest. A second search tried more of the waters on each metal, and other ways of sharing them and their protons, at the minima and saddles of the likelier paths, and a third did so again at those that then seemed to decide the barrier. DFT converged those that seemed clearly lower, and ωB97M-V chose among them. B3LYP-D4 binds each of a metal's ligands about 10 kJ/mol more weakly than ωB97M-V. That, and its liking for H₃O⁺, were then allowed for in choosing those forms, the paths and the side wells. All structures are closed shells, so no path by way of radicals, or of the solid's own electrons and holes, was searched.", "structures_and_vibrations": "B3LYP-D4 in PySCF, in a C-PCM continuum of water with SMD's radii (but at least 2 Å for metals), then converged the lowest candidates, followed each saddle downhill to both its ends by relaxations in short steps, and gave the vibrations, by differences of its forces. Its basis is def2-SVP on H to F, and def2-TZVP on heavier atoms without the main groups' f functions, with diffuse functions on N, chalcogens and halogens. Every structure, vibration and energy here is from DFT or beyond. ", "energies": "Final energies are single points by PySCF, in the def2-TZVPD basis with density fitting, in SMD's continuum of water at 25 °C, with SMD18's radii for Br and I and at least 2 Å for each metal. Elements past Kr have def2's scalar-relativistic core potentials, and there is no other relativity, no spin–orbit coupling and no counterpoise correction. The second continuum is C-PCM, with 1.2 times the van der Waals radii (1.32 Å for H, and at least 2.4 Å for metals) and no surface tensions. The values in a vacuum are on the same structures. There most ions with two or more negative charges don't bind their last electrons, which only the basis holds in. CCSD(T) is a composite estimate of its basis limit in a vacuum, with ωB97M-V's solvation energy added: Hartree–Fock in quadruple zeta, MP2's correlation extrapolated from triple and quadruple zeta (both by PySCF), and Psi4's DLPNO-CCSD(T) less its local MP2 in triple zeta, with its normal cut-offs, but for a tight one on pairs and looser ones on triples. The bases are jun-cc-pV(n+d)Z for H, B to F and Al to Cl, cc-pwCVnZ for the d block, and aug-cc-pwCVnZ less its highest diffuse shell for the heavier p block, with core potentials from Cu on. The d block's outer cores and the heavier p block's d shells are correlated, and other cores are frozen. On 14 small reactions of ours, the local approximation was 0.014 eV (0.6% of their mean size) from canonical CCSD(T) on average, and at most 0.04 eV (3%), and bound every complex a little too weakly.", "charges_and_bond_orders": "Charges, Wiberg's bond orders (both in intrinsic atomic orbitals) and frontier levels are ωB97M-V's in SMD. Atoms are numbered by their lines in that point's own structure, and angles are in degrees.", "free_energies": "A free energy adds to each method's energy the zero-point and thermal terms of a rigid rotor and harmonic oscillator, with Grimme's free-rotor entropy for soft modes, at 1 mol/L. Each state is the lowest arrangement that was found for it, with no symmetry number or entropy of conformers, so values are for one bond. Changes of conformer and of hydrogen bonds, the moves of protons away from an intermediate's centre or within the reactants' and products' complexes, and a metal's uptake of water are all taken to be fast.", "barriers_and_rates": "The barrier is the largest rise in free energy along the path, from the separate reactants, their complex, or any intermediate that is reached before that rise's top. B3LYP-D4, with estimated thermal terms, judges which minima off the path are so reached. But where such a minimum seemed deep enough to raise the barrier, and its way in lay within about 30 kJ/mol of that top, ωB97M-V at 25 °C settles it for all methods. Every method's barrier is along the path that is lowest by ωB97M-V, which needn't be its own lowest. Rates are Eyring's, with no tunnelling or recrossing. The continuum is that of pure water at 25 °C at every temperature, which is a rough stand-in for a hot or concentrated bath, and its own entropy is counted in the energy. Bringing molecules together costs a gas's entropy here, so a barrier from the separate reactants probably grows too fast with temperature, by roughly 15 kJ/mol in 100 K, and these rates give no reliable activation energy."}, "known_errors": "These calculations missed their check against measurements, in every method. On 31 measured rates of molecules in water, ωB97M-V's barriers are 13 kJ/mol (17%) off on average, which is over a hundredfold in rate. It orders 49 of 53 clearly different pairs of molecules' rates rightly, but its differences are about as far off as the measured ones are large. Against 19 etch rates of Si, Ge and their compounds, each taken as one site's barrier, it's 27 kJ/mol (30%) off, and orders only 16 of 21 clear pairs rightly, so it doesn't predict selectivities. Its 22 activation energies are 30 kJ/mol (51%) too low on average. No molecule tested an oxidation, fluoride's attack on Si, or any bond of Si or Ge but Si–O, and nothing tested HfO₂, ZrO₂, a low-k film or any III–V compound but AlN. For metals, ωB97M-V's barriers are 15 kJ/mol (29%) too low on average for eight exchanges on dissolved Al and Ga. Against nine etch rates of metals' oxides they are 44 (54%) too low, and order only 8 of 14 clear pairs rightly. In our own tests, three new searches in place of the one, with an earlier and less thorough way of following them up, moved 102 barriers by 4 kJ/mol (6%) on average, 13 of them by over 10, and by at most 26. Converging and vibrating the structures again in a triple-zeta basis on every atom moved 21 smaller cases' barriers by 1.2 kJ/mol (1.4%) on average, and by at most 4. The forces leave out the grid's response. Adding it, on a finer grid, moved 34 structures' free energies by 0.3 kJ/mol on average (0.4% of a typical barrier), and by at most 3.", "separate_reactants": {"about": "The zero of every level is the cluster alone at 1 mol/L, and the etchant together with its waters at 1 mol/L, each in the continuum. That leaves out the coming together of Cl⁻ and H₃O⁺ from a dilute bath, whose free energy is +22 kJ/mol by ωB97M-V at 1 mol/L, from three waters round each. Its metal has taken up no more water there, so the other levels include any that it then binds.", "cluster": {"centre": "Hf6", "centre's_charge": 1.86, "centre's_neighbours": [{"atoms": "Hf6–O5", "group": "O(Hf), which leaves", "length_ang": 1.968, "bond_order": 0.92, "charge": -0.86, "hydrogen_bonds_accepted": 0}, {"atoms": "Hf6–O7", "group": "OH", "length_ang": 1.984, "bond_order": 0.88, "charge": -0.87, "hydrogen_bonds_accepted": 0, "angle_from_the_leaving_atom": 113}, {"atoms": "Hf6–O8", "group": "OH", "length_ang": 2.009, "bond_order": 0.8, "charge": -0.87, "hydrogen_bonds_accepted": 1, "angle_from_the_leaving_atom": 103}, {"atoms": "Hf6–O9", "group": "OH", "length_ang": 1.998, "bond_order": 0.85, "charge": -0.88, "hydrogen_bonds_accepted": 0, "angle_from_the_leaving_atom": 109}], "highest_filled_eV": -10.87, "lowest_empty_eV": 0.514}, "etchant_with_its_waters": {"molecules": "Cl⁻ + H₃O⁺ + 2 H₂O", "highest_filled_eV": -9.665}}, "mechanism": "binding first: the metal takes a new group, beside its waters or in place of one, and the bond breaks afterwards", "lowest_path_found": [{"point": "the reactants' complex", "molecules": "Hf₂H₁₃O₁₀⁺ + Cl⁻", "free_energy_at_25_C_kJ_per_mol": {"ωB97M-V": -118.6, "PBE0-D3(BJ)": -91.4, "r²SCAN-D4": -104.1, "LC-ωPBE-D3(BJ)": -113.2, "ωB97M-V in C-PCM": -150.7}, "energy_without_thermal_terms_by_ωB97M-V_kJ_per_mol": -190.3, "centre": "Hf6", "centre's_charge": 1.82, "centre's_neighbours": [{"atoms": "Hf6–O5", "group": "OH(Hf), which leaves", "length_ang": 2.154, "bond_order": 0.49, "charge": -0.82, "hydrogen_bonds_accepted": 0}, {"atoms": "Hf6–O7", "group": "OH", "length_ang": 2.002, "bond_order": 0.86, "charge": -0.88, "hydrogen_bonds_accepted": 0, "angle_from_the_leaving_atom": 89}, {"atoms": "Hf6–O8", "group": "OH", "length_ang": 2.013, "bond_order": 0.78, "charge": -0.83, "hydrogen_bonds_accepted": 1, "angle_from_the_leaving_atom": 91}, {"atoms": "Hf6–O9", "group": "OH", "length_ang": 1.969, "bond_order": 0.96, "charge": -0.81, "hydrogen_bonds_accepted": 0, "angle_from_the_leaving_atom": 163}, {"atoms": "Hf6–O12", "group": "OH₂", "length_ang": 2.209, "bond_order": 0.41, "charge": -0.72, "hydrogen_bonds_accepted": 0, "angle_from_the_leaving_atom": 78}]}, {"point": "saddle 1", "what": "Between the two ends of its descents, Hf6–Cl10 forms.", "unstable_mode_per_cm": "82i", "that_mode_mostly_changes": ["Hf6–Cl10"], "free_energy_at_25_C_kJ_per_mol": {"ωB97M-V": -107.7, "PBE0-D3(BJ)": -71.6, "r²SCAN-D4": -87.2, "LC-ωPBE-D3(BJ)": -99.6, "ωB97M-V in C-PCM": -147.8}, "energy_without_thermal_terms_by_ωB97M-V_kJ_per_mol": -181.3, "centre": "Hf6", "centre's_charge": 1.71, "centre's_neighbours": [{"atoms": "Hf6–O5", "group": "OH(Hf), which leaves", "length_ang": 2.162, "bond_order": 0.49, "charge": -0.82, "hydrogen_bonds_accepted": 0}, {"atoms": "Hf6–O7", "group": "OH", "length_ang": 2.004, "bond_order": 0.85, "charge": -0.87, "hydrogen_bonds_accepted": 0, "angle_from_the_leaving_atom": 93}, {"atoms": "Hf6–O8", "group": "OH", "length_ang": 1.988, "bond_order": 0.89, "charge": -0.85, "hydrogen_bonds_accepted": 0, "angle_from_the_leaving_atom": 106}, {"atoms": "Hf6–O9", "group": "OH", "length_ang": 2.011, "bond_order": 0.83, "charge": -0.88, "hydrogen_bonds_accepted": 0, "angle_from_the_leaving_atom": 146}, {"atoms": "Hf6–Cl10", "group": "Cl", "length_ang": 3.12, "bond_order": 0.23, "charge": -0.68, "hydrogen_bonds_accepted": 2, "angle_from_the_leaving_atom": 77}, {"atoms": "Hf6–O12", "group": "OH₂", "length_ang": 2.286, "bond_order": 0.35, "charge": -0.71, "hydrogen_bonds_accepted": 0, "angle_from_the_leaving_atom": 77}]}, {"point": "intermediate 1", "what": "an intermediate with the bond whole, and a new group other than water on the metal", "molecules": "Hf₂H₁₃O₁₀Cl", "free_energy_at_25_C_kJ_per_mol": {"ωB97M-V": -147.6, "PBE0-D3(BJ)": -111.8, "r²SCAN-D4": -126.8, "LC-ωPBE-D3(BJ)": -143.6, "ωB97M-V in C-PCM": -198.3}, "energy_without_thermal_terms_by_ωB97M-V_kJ_per_mol": -212.9, "centre": "Hf6", "centre's_charge": 1.62, "centre's_neighbours": [{"atoms": "Hf6–O5", "group": "OH(Hf), which leaves", "length_ang": 2.197, "bond_order": 0.44, "charge": -0.82, "hydrogen_bonds_accepted": 0}, {"atoms": "Hf6–O7", "group": "OH", "length_ang": 2.065, "bond_order": 0.66, "charge": -0.83, "hydrogen_bonds_accepted": 1, "angle_from_the_leaving_atom": 83}, {"atoms": "Hf6–O8", "group": "OH", "length_ang": 2.005, "bond_order": 0.86, "charge": -0.86, "hydrogen_bonds_accepted": 0, "angle_from_the_leaving_atom": 96}, {"atoms": "Hf6–O9", "group": "OH", "length_ang": 2.017, "bond_order": 0.84, "charge": -0.87, "hydrogen_bonds_accepted": 0, "angle_from_the_leaving_atom": 167}, {"atoms": "Hf6–Cl10", "group": "Cl", "length_ang": 2.579, "bond_order": 0.6, "charge": -0.6, "hydrogen_bonds_accepted": 0, "angle_from_the_leaving_atom": 84}, {"atoms": "Hf6–O12", "group": "OH₂", "length_ang": 2.289, "bond_order": 0.34, "charge": -0.73, "hydrogen_bonds_accepted": 0, "angle_from_the_leaving_atom": 83}]}, {"point": "saddle 2", "what": "Between the two ends of its descents, Hf6–O5 breaks.", "unstable_mode_per_cm": "95i", "that_mode_mostly_changes": ["O5–Hf6"], "free_energy_at_25_C_kJ_per_mol": {"ωB97M-V": -90.5, "PBE0-D3(BJ)": -61.8, "r²SCAN-D4": -77.1, "LC-ωPBE-D3(BJ)": -86.5, "ωB97M-V in C-PCM": -136.5}, "energy_without_thermal_terms_by_ωB97M-V_kJ_per_mol": -153.9, "centre": "Hf6", "centre's_charge": 1.68, "centre's_neighbours": [{"atoms": "Hf6–O5", "group": "OH(Hf), which leaves", "length_ang": 3.045, "bond_order": 0.08, "charge": -0.85, "hydrogen_bonds_accepted": 0}, {"atoms": "Hf6–O7", "group": "OH", "length_ang": 2.064, "bond_order": 0.66, "charge": -0.84, "hydrogen_bonds_accepted": 1, "angle_from_the_leaving_atom": 86}, {"atoms": "Hf6–O8", "group": "OH", "length_ang": 2.085, "bond_order": 0.63, "charge": -0.85, "hydrogen_bonds_accepted": 1, "angle_from_the_leaving_atom": 76}, {"atoms": "Hf6–O9", "group": "OH", "length_ang": 2.04, "bond_order": 0.73, "charge": -0.89, "hydrogen_bonds_accepted": 1, "angle_from_the_leaving_atom": 62}, {"atoms": "Hf6–Cl10", "group": "Cl", "length_ang": 2.55, "bond_order": 0.65, "charge": -0.57, "hydrogen_bonds_accepted": 0, "angle_from_the_leaving_atom": 85}, {"atoms": "Hf6–O12", "group": "OH", "length_ang": 1.986, "bond_order": 0.9, "charge": -0.84, "hydrogen_bonds_accepted": 0, "angle_from_the_leaving_atom": 173}], "other_imaginary_modes_counted_as_real_per_cm": ["45i"]}, {"point": "the products' complex", "molecules": "HfH₇O₅Cl + HfH₆O₅", "free_energy_at_25_C_kJ_per_mol": {"ωB97M-V": -98.2, "PBE0-D3(BJ)": -73.9, "r²SCAN-D4": -86.2, "LC-ωPBE-D3(BJ)": -97.4, "ωB97M-V in C-PCM": -145.7}, "energy_without_thermal_terms_by_ωB97M-V_kJ_per_mol": -164.1, "centre": "Hf6", "centre's_charge": 1.61, "centre's_neighbours": [{"atoms": "Hf6–O5", "group": "OH(Hf), which leaves", "length_ang": 4.357, "bond_order": 0, "charge": -0.86, "hydrogen_bonds_accepted": 1}, {"atoms": "Hf6–O7", "group": "OH", "length_ang": 2.012, "bond_order": 0.84, "charge": -0.87, "hydrogen_bonds_accepted": 0}, {"atoms": "Hf6–O8", "group": "OH₂", "length_ang": 2.261, "bond_order": 0.36, "charge": -0.71, "hydrogen_bonds_accepted": 0}, {"atoms": "Hf6–O9", "group": "OH", "length_ang": 2.001, "bond_order": 0.87, "charge": -0.86, "hydrogen_bonds_accepted": 0}, {"atoms": "Hf6–Cl10", "group": "Cl", "length_ang": 2.519, "bond_order": 0.7, "charge": -0.55, "hydrogen_bonds_accepted": 0}, {"atoms": "Hf6–O12", "group": "OH", "length_ang": 2.095, "bond_order": 0.61, "charge": -0.85, "hydrogen_bonds_accepted": 1}, {"atoms": "Hf6–O13", "group": "OH₂", "length_ang": 2.219, "bond_order": 0.4, "charge": -0.71, "hydrogen_bonds_accepted": 0}]}], "barrier": {"at_25_C_kJ_per_mol": {"ωB97M-V": 57.1, "PBE0-D3(BJ)": 50.0, "r²SCAN-D4": 49.6, "LC-ωPBE-D3(BJ)": 57.2, "ωB97M-V in C-PCM": 61.7}, "range_over_the_methods_kJ_per_mol": 12.1, "that_range_as_percent_of_ωB97M-V's_barrier": 21, "by_ωB97M-V_it_runs": "from intermediate 1 to saddle 2", "its_parts_by_ωB97M-V_kJ_per_mol": {"energy_in_a_vacuum": 90.7, "the_continuum": -31.8, "zero_point_energy": -3.0, "thermal_enthalpy": -2.0, "minus_T_times_entropy": 3.2}, "the_same_rise_by_the_structures'_B3LYP-D4_kJ_per_mol": 47.4}, "rates": [{"celsius": 25, "barrier_by_ωB97M-V_kJ_per_mol": 57.1, "log10_of_the_rate_per_second_with_1_mol_per_L_of_etchant_with_its_parts_together": {"ωB97M-V": 2.8, "PBE0-D3(BJ)": 4.0, "r²SCAN-D4": 4.1, "LC-ωPBE-D3(BJ)": 2.8, "ωB97M-V in C-PCM": 2.0}}, {"celsius": 80, "barrier_by_ωB97M-V_kJ_per_mol": 58.0, "log10_of_the_rate_per_second_with_1_mol_per_L_of_etchant_with_its_parts_together": {"ωB97M-V": 4.3, "PBE0-D3(BJ)": 5.3, "r²SCAN-D4": 5.4, "LC-ωPBE-D3(BJ)": 4.3, "ωB97M-V in C-PCM": 3.6}}], "net_reaction": {"about": "That bond's reaction with the neutral reagent, between separate molecules in the continuum with no explicit water, each at 1 mol/L but for water, which is pure. Against eight measured equilibria, ωB97M-V's net reactions are 28 kJ/mol (109%) too favourable for the four in which HF replaces a borate's OH, and 6 (47%) off on average for the rest.", "smiles": "Cl + [OH][Hf]([OH])([OH])[O][Hf]([OH])([OH])[OH] >> [OH][Hf]([OH])([OH])[Cl] + [OH][Hf]([OH])([OH])[OH]", "free_energy_at_25_C_kJ_per_mol": {"ωB97M-V": -36.9, "PBE0-D3(BJ)": -39.5, "r²SCAN-D4": -37.0, "LC-ωPBE-D3(BJ)": -36.1, "CCSD(T)": -29.2, "ωB97M-V in C-PCM": -39.4}, "energy_without_thermal_terms_by_ωB97M-V_kJ_per_mol": -23.2}, "other_saddles_or_held_points": {"about": "These are the structures' own B3LYP-D4 energies, with no thermal terms, above the reactants' complex. None is on the paths above.", "list": [{"between": ["the products' complex", "an intermediate with the bond whole, and a new group other than water on the metal"], "is_a_saddle": true, "energy_kJ_per_mol": 39.4, "changing_bonds_ang": ["O–Hf 2.83"]}, {"between": ["intermediate 1", "an intermediate with the bond whole, and a new group other than water on the metal"], "is_a_saddle": true, "energy_kJ_per_mol": 54.6, "changing_bonds_ang": ["O–H 1.27", "O–H 1.54", "O–H 1.17", "O–H 1.03"]}]}, "starts_in_the_search": 10705, "series": ["M(OH)₃–OM(OH)₃, in which what changes is the element M", "Hf(OH)₃ bound to a metal through O, in which what changes is the group that leaves", "Hf(OH)₃–OHf(OH)₃ with each etchant"], "structures_ang": {"the separate cluster": ["O -1.800 1.002 2.934", "Hf -0.548 -0.175 1.911", "O -1.511 -1.560 0.855", "O 0.728 -0.978 3.224", "O 0.408 0.819 0.498", "Hf 0.603 0.547 -1.441", "O 2.437 0.015 -1.981", "O -0.698 -0.933 -1.832", "O 0.066 2.229 -2.377", "H -2.575 1.449 2.565", "H -1.360 -1.530 -0.115", "H 1.362 -1.684 3.034", "H 3.184 -0.222 -1.414", "H -0.691 -1.492 -2.621", "H 0.396 2.512 -3.241"], "the reactants' complex": ["O -1.138 2.328 -1.973", "Hf -0.362 1.709 -0.231", "O -0.377 3.471 0.729", "O 0.116 0.910 1.853", "O -0.461 -0.424 -0.599", "Hf 0.800 -2.110 -0.144", "O -0.737 -3.313 -0.591", "O 0.768 -1.638 1.812", "O 2.215 -3.475 -0.235", "Cl -3.443 -1.357 -0.762", "O -2.509 1.294 0.497", "O 2.143 -0.828 -1.343", "O 1.579 1.616 -0.874", "H -2.067 2.513 -2.166", "H -0.261 3.661 1.669", "H 0.633 1.446 2.471", "H -1.638 -2.940 -0.649", "H 1.381 -2.015 2.460", "H 3.026 -3.901 -0.530", "H 0.407 -0.046 1.949", "H -2.939 0.473 0.133", "H -3.149 2.015 0.375", "H 3.091 -1.031 -1.328", "H -1.381 -0.735 -0.778", "H 2.281 2.196 -0.547", "H 2.021 0.181 -1.199"], "saddle 1": ["O 1.829 -2.795 -0.012", "Hf 1.282 -1.095 -0.929", "O 2.124 -1.427 -2.664", "O 0.266 0.799 -1.875", "O -0.060 -0.737 0.777", "Hf -1.131 0.853 1.776", "O -2.649 -0.352 2.287", "O -0.376 0.964 3.612", "O -2.004 2.654 1.574", "Cl -2.649 0.593 -0.937", "O -0.743 -1.857 -1.694", "O 0.756 1.907 1.033", "O 2.520 0.298 -0.090", "H 2.310 -3.507 -0.456", "H 2.356 -1.550 -3.588", "H 0.687 1.633 -1.615", "H -3.376 -0.667 1.734", "H -0.671 0.441 4.372", "H -2.491 2.957 0.795", "H -0.694 0.901 -1.650", "H -0.811 -2.051 -2.644", "H -1.496 -1.255 -1.480", "H 0.696 2.763 0.583", "H -0.382 -1.594 1.104", "H 3.202 0.740 -0.617", "H 1.506 1.384 0.608"], "intermediate 1": ["O -1.150 2.372 -1.901", "Hf -0.293 1.871 -0.147", "O -0.181 3.692 0.603", "O 0.362 1.010 1.850", "O -0.784 -0.206 -0.520", "Hf 0.188 -2.166 -0.330", "O 0.566 -1.518 1.594", "O -1.486 -3.187 0.088", "O 1.457 -3.734 -0.286", "Cl -0.257 -2.354 -2.863", "O -2.362 1.771 0.892", "O 2.036 -0.983 -0.983", "O 1.629 1.569 -0.774", "H -1.349 1.745 -2.610", "H -0.348 4.422 1.207", "H 0.461 -0.010 1.833", "H 1.268 -1.939 2.111", "H -2.017 -3.756 -0.484", "H 2.409 -3.705 -0.449", "H -0.181 1.231 2.622", "H -2.527 2.384 1.627", "H -2.670 0.899 1.190", "H 2.452 -1.196 -1.832", "H -1.539 -0.274 -1.125", "H 2.375 2.037 -0.373", "H 1.939 0.026 -0.942"], "saddle 2": ["O -1.808 2.919 0.125", "Hf -0.450 1.721 -0.714", "O -0.575 2.433 -2.580", "O 1.187 3.324 -0.295", "O -1.447 -0.005 -0.896", "Hf -0.345 -2.570 0.319", "O 0.573 -1.342 1.702", "O 1.142 -1.978 -1.017", "O -2.165 -1.905 0.956", "Cl -1.458 -3.715 -1.669", "O 0.181 1.179 1.398", "O 0.158 -4.292 1.170", "O 1.399 0.544 -1.139", "H -2.080 3.055 1.041", "H -0.131 2.156 -3.392", "H 1.760 3.196 0.479", "H 1.519 -1.469 1.867", "H 1.143 -2.348 -1.911", "H -2.291 -1.656 1.883", "H 1.775 3.565 -1.029", "H -0.386 1.498 2.115", "H 0.340 0.180 1.559", "H 2.257 0.812 -0.778", "H -2.004 -0.427 -0.211", "H 1.339 -0.487 -1.096", "H 0.366 -4.388 2.111"], "the products' complex": ["O 1.818 0.929 -0.821", "Hf 2.314 -0.826 0.115", "O 3.306 -1.631 -1.365", "O 1.132 0.055 1.810", "O 0.784 -2.187 0.212", "Hf -2.437 0.736 -0.039", "O -3.187 0.798 -1.906", "O -1.308 -1.039 -0.869", "O -3.178 2.503 0.535", "Cl -4.319 -0.707 0.811", "O 3.797 -0.800 1.483", "O -1.392 0.175 1.687", "O -0.577 1.819 -0.578", "H 2.164 1.101 -1.708", "H 3.786 -2.032 -2.095", "H 0.098 0.118 1.763", "H -3.256 0.168 -2.633", "H -0.521 -1.504 -0.439", "H -2.968 2.989 1.345", "H 1.453 0.881 2.202", "H 0.913 -3.054 -0.201", "H 4.698 -1.049 1.232", "H -1.241 -1.172 -1.826", "H -1.748 -0.480 2.304", "H -0.508 2.755 -0.338", "H 0.373 1.451 -0.680"]}, "run_times": ["search by a learned potential (OrbMol-v2) plus a model of solvation (26 atoms): 527 s on 32 vCPUs (Intel Xeon).", "convergence of saddles, with the descents to their ends, by B3LYP-D4 in C-PCM water, in PySCF, 6 runs (26 atoms): 895 to 2,184 s each on 16 vCPUs (AMD EPYC, Intel Xeon).", "relaxation of the lowest candidates by B3LYP-D4 in C-PCM water, in PySCF, 3 runs (26 atoms): 685 to 816 s each on 16 vCPUs (AMD EPYC, Intel Xeon).", "search by a learned potential (OrbMol-v2) plus a model of solvation, 6 runs (11 to 26 atoms): 124 to 1,124 s each on 16 vCPUs (AMD EPYC, Intel Xeon).", "vibrations by B3LYP-D4 in C-PCM water, in PySCF, 5 runs (26 atoms): 740 to 1,006 s each on 32 vCPUs (AMD EPYC, Intel Xeon).", "def2-TZVPD single points in PySCF, in four functionals in SMD water, and in ωB97M-V also in C-PCM and a vacuum, 8 runs (26 atoms): 693 to 973 s each on 8 vCPUs (AMD EPYC, Intel Xeon).", "relaxation of the lowest candidates by B3LYP-D4 in C-PCM water, in PySCF (15 atoms): 427 s on 8 vCPUs (AMD EPYC).", "vibrations by B3LYP-D4 in C-PCM water, in PySCF (15 atoms): 311 s on 16 vCPUs (AMD EPYC).", "relaxation of the lowest candidates by B3LYP-D4 in C-PCM water, in PySCF, 4 runs (2 to 11 atoms): 16 to 324 s each on 4 vCPUs (AMD EPYC).", "vibrations by B3LYP-D4 in C-PCM water, in PySCF, 4 runs (2 to 11 atoms): 7 to 174 s each on 4 vCPUs (AMD EPYC).", "search by a learned potential (OrbMol-v2) plus a model of solvation, 3 runs (2 to 9 atoms): 9 to 290 s each on 4 vCPUs (AMD EPYC).", "def2-TZVPD single points in PySCF, in four functionals in SMD water, and in ωB97M-V also in C-PCM and a vacuum, 5 runs (2 to 15 atoms): 9 to 422 s each on 4 vCPUs (AMD EPYC)."]}